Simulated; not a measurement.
{"formula": "Pd6PtAg", "space_group": "Fm-3m", "property": "relaxed structure and formation energy", "method": {"name": "r²SCAN", "program": "dft", "known_error": "On alloys and other crystals with few anions or none in our tests, it missed measured formation enthalpies by 0.05 eV per atom and volumes by 1.5% on average. Its competing phases and elements may have used one too. Put on one zero, their energies agreed within 0.13 meV per atom in nine of ten, but about one magnetic run in fifty ended in another state."}, "notes": ["A learned potential took the relaxation's first steps, and DFT finished it. No distortion of lower symmetry was looked for, except any that an order of spins or orbitals brings, so the crystal may be unstable against one.", "The values with spin–orbit coupling rest on a further run, with no atom moved and the spins started along c. All the others leave it out.", "The hull is built from a list of measured and predicted phases of these elements, in the same method. Most of those were relaxed by a learned potential and then loosely by DFT, which in a few left the potential's cell as it was.", "In our tests the cohesive energies of 22 transition metals missed by 0.4 eV per atom on average, and a compound carries its elements' errors in proportion.", "The states at the Fermi level are averaged over about 0.1 eV.", "The formation energy is relative to fcc Pd (ferromagnetic in r²SCAN, unlike the real metal; the moments lower that metal by about 10 meV per Pd atom), fcc Pt and fcc Ag.", "Our list of phases has no other structure of this formula, so none was compared."], "caution": "Some of these results are doubtful; see the notes after them.", "values": {"formation_energy_eV_per_atom": -0.036, "energy_above_hull_meV_per_atom": 0, "cohesive_energy_eV_per_atom": 4.18, "band_gap_eV": 0.0, "states_at_fermi_level_per_eV_per_atom": 1.37, "unenhanced_sommerfeld_coefficient_mJ_per_K2_per_mol_of_atoms": 3.24, "density_g_per_cm3": 12.83, "volume_Å3_per_atom": 15.23, "magnetic_order": "ferromagnetic", "kind_of_order_is_decided_in_this_method": false, "formation_energy_with_spin_orbit_eV_per_atom": -0.039, "band_gap_with_spin_orbit_eV": 0.0, "states_at_fermi_level_with_spin_orbit_per_eV_per_atom": 1.43, "dimensions_of_bonding": 3, "is_polar": false, "nearest_neighbours_Å": {"Pd–Ag": 2.78, "Pd–Pd": 2.78, "Pd–Pt": 2.78}, "neighbours": {"Pd": "8 Pd at 2.78 Å, 2 Pt at 2.78 Å and 2 Ag at 2.78 Å [cuboctahedron]", "Pt": "12 Pd at 2.78 Å [cuboctahedron]", "Ag": "12 Pd at 2.78 Å [cuboctahedron]"}, "shortest_distances_of_other_pairs_Å": {"Pt–Ag": 3.93}, "lowest_mixture_of_other_formulas": [{"formula": "Pd2PtAg", "space_group": "Cmmm", "share_of_atoms": 0.5, "formation_energy_eV_per_atom": -0.066, "structure_is_from": "OQMD"}, {"formula": "Pd", "share_of_atoms": 0.5}], "energy_above_that_mixture_meV_per_atom": -3}, "structure": {"cell": {"a": 7.869}, "sites": [["Pd", "24d", 0, 0.25, 0.25], ["Pt", "4a", 0, 0, 0], ["Ag", "4b", 0.5, 0.5, 0.5]], "relaxed_in": "r²SCAN", "before_relaxation": {"source": "a guess, made by putting other elements into another crystal's structure, and relaxing or resizing it with learned potentials", "space_group": "Fm-3m", "cell": {"a": 7.865}, "sites": [["Pd", "24d", 0, 0.25, 0.25], ["Pt", "4a", 0, 0, 0], ["Ag", "4b", 0.5, 0.5, 0.5]]}}, "notes_on_the_results": {"notes": ["The relaxed crystal is itself among the listed phases, one built by analogy with a form of Pd₆PtCu.", "The magnetic order is undecided, since the lowest states are too close to rank with confidence. DFT often gives a metal weak moments that the real one lacks, so this one's may not be real."]}, "run_times": {"relaxation_and_ground_state": ["The learned potential PET-MAD, first guess at the structure, which DFT may not use (8 atoms): 9 s on 4 vCPUs (AMD EPYC).", "r²SCAN single point, 9 runs (8 atoms): from 6 s (7×7×7 k-mesh, light settings) to 18 s (9×9×9 k-mesh, spin-polarised) on 4 vCPUs (AMD EPYC), summing to 98 s.", "r²SCAN relaxation (8 atoms, 7×7×7 k-mesh, spin-polarised, 4 steps): 13 s on 4 vCPUs (AMD EPYC).", "r²SCAN single point, 6 runs (8 atoms, 7×7×7 k-mesh, spin-polarised, light settings): 14 to 48 s each on 4 vCPUs (AMD EPYC), summing to 3.2 min.", "r²SCAN single point, 7 runs (spin-polarised, light settings): from 20 s (8 atoms, 7×7×7 k-mesh) to 51 s (16 atoms, 256 k-points) on 16 vCPUs (AMD EPYC), summing to 4.3 min.", "r²SCAN single point with band energies (8 atoms, 9×9×9 k-mesh, bands at 72 k-points, spin-polarised): 25 s on 4 vCPUs (AMD EPYC).", "r²SCAN single point with density of states (8 atoms, 6×6×6 k-mesh, 12×12×12 k-mesh for the density of states, spin-polarised): 20 s on 4 vCPUs (AMD EPYC).", "r²SCAN+SOC single point with density of states (8 atoms, 6×6×6 k-mesh, 12×12×12 k-mesh for the density of states): 1.9 min on 16 vCPUs (AMD EPYC).", "Together these used 2.1 vCPU-hours."]}}